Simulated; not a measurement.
{"formula": "NaNbO3", "space_group": "Pbcm", "property": "relaxed structure and ground state", "method": {"name": "LAK", "program": "VASP 6.6.1", "in_general": "The crystal is relaxed with density functional theory in VASP, a plane-wave PAW code, using LAK, a meta-GGA functional, with spin. DFT starts from a learned potential's guess (PET-MAD or PET-OMat) where that lies near the starting structure, and from the starting structure too where the guess goes far. A few collinear magnetic orders are tried wherever a moment survives, and the relaxation keeps the starting symmetry unless such an order lowers it. All this is at 0 K, for perfectly ordered crystals, without zero-point energy, spin–orbit coupling, a Hubbard U or long-range dispersion forces. VASP gives the energies, forces and stresses, and our own optimiser moves the atoms and the cell, with the stress corrected for the finite cutoff."}, "values": {"volume_Å3_per_atom": 12.04, "density_g_per_cm3": 4.52, "formation_energy_eV_per_atom": -2.802, "band_gap_eV": 3.27, "least_direct_gap_eV": 3.28, "magnetic_order": "none"}, "structure": {"cell": {"a": 5.533, "b": 5.643, "c": 15.428}, "sites": [["Na", "4c", 0.2605, 0.25, 0], ["Na", "4d", 0.2604, 0.1978, 0.25], ["Nb", "8e", 0.2416, 0.7175, 0.1253], ["O", "4c", 0.6774, 0.25, 0], ["O", "4d", 0.1764, 0.782, 0.25], ["O", "8e", 0.0443, 0.0515, 0.1066], ["O", "8e", 0.4509, 0.0353, 0.6445]], "relaxed_in": "LAK", "starting_structure": "a measured one from the Crystallography Open Database", "before_relaxation": {"space_group": "Pbcm", "cell": {"a": 5.501, "b": 5.562, "c": 15.537}, "sites": [["Na", "4c", 0.229, 0.25, 0], ["Na", "4d", 0.229, 0.217, 0.25], ["Nb", "8e", 0.2531, 0.7344, 0.1251], ["O", "4c", 0.678, 0.25, 0], ["O", "4d", 0.213, 0.778, 0.25], ["O", "8e", 0.035, 0.022, 0.113], ["O", "8e", 0.477, 0.051, 0.651]]}}, "measured": ["Measured at an unlisted temperature: a = 5.501 Å, b = 5.562 Å and c = 15.537 Å (Mishchuk et al., Inorganic Materials, 2004; COD 9014348). The relaxed volume is 1.3% larger. In the measured cell, the relaxed fractional coordinates put every atom within 0.21 Å of its measured place. One Nb atom's nearest neighbours in the measured crystal include O at 1.95 Å, and in the relaxed one those two lie 2.22 Å apart, while another O has come from 1.99 to 1.86 Å."], "notes_on_the_results": {"notes": ["Relaxed NaNbO₃: space group Pbcm, 40 atoms in the primitive cell, 12.04 Å³ per atom, 4.52 g/cm³", "Neighbours: Na1 has 9 O (3 at 2.31 to 2.32 and 6 at 2.75 to 2.91 Å) [3 more O at 3.18 to 3.23 Å]. Na2 has 8 O at 2.39 to 2.65 Å [1 more O at 3.15 Å]. Nb has 6 O at 1.86 to 2.22 Å [NbO₆ octahedron, uneven bonds, angles 82 to 100°]. O1 has 2 Nb at 1.99 Å (154° apart) and 3 Na (1 at 2.31 and 2 at 2.84 Å). O2 has 2 Nb at 1.99 Å (150° apart) and 2 Na at 2.39 and 2.46 Å. O3 has 2 Nb at 1.86 and 2.20 Å and 3 Na (1 at 2.32, 1 at 2.65 and 1 at 2.91 Å). O4 has 2 Nb at 1.86 and 2.22 Å (160° apart) and 3 Na (1 at 2.46, 1 at 2.63 and 1 at 2.75 Å). The shortest Na–Nb distance is 3.27 Å, Nb–Nb 3.85 Å and Na–Na 3.87 Å.", "DFT ends in this structure both from the starting structure and from a learned potential's guess.", "Formation energy: −2.802 eV per atom, from bcc Na (space group Im-3m), bcc Nb (space group Im-3m) and O₂ molecules.", "Magnetism: no moments survive from a start with parallel spins.", "Band gap (LAK): 3.27 eV, indirect, from the zone-boundary point k = (0.5, 0.5, 0) to Γ. The least direct gap is 3.28 eV, at Γ. Here k is in the reciprocal axes of the conventional cell."]}, "run_times": {"this_calculation": ["The learned potential PET-MAD, first guess at the structure, which DFT may not use (40 atoms): 10 s on 4 vCPUs (AMD EPYC).", "VASP, LAK single point, 2 runs (40 atoms, 12 k-points, spin-polarised, light settings): 23 to 26 min each on 4 vCPUs (AMD EPYC).", "VASP, LAK single point (40 atoms, 50 k-points): 14 min on 16 vCPUs (Intel Xeon).", "The learned potential PET-OMat, finite-difference Hessian to precondition DFT's relaxation, 2 runs (40 atoms): 16 to 18 s each on 4 vCPUs (AMD EPYC).", "VASP, LAK relaxation, 2 runs (40 atoms): 40 min (12 k-points, 9 steps) and 43 min (9 k-points, 13 steps) on 16 vCPUs.", "VASP, LAK single point with band energies (40 atoms, 18 k-points, bands at 92 k-points): 65 min on 16 vCPUs (Intel Xeon).", "Together these used 47 vCPU-hours."]}}